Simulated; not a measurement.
{"formula": "AgCrPuO6", "space_group": "P-31c", "property": "band gap", "method": {"name": "HSE06, without phonons or spin–orbit coupling", "program": "The DFT code, with its own PAW data", "known_error": "We have no test on such magnets, and in our tests on four magnetic dioxides of actinides HSE06 missed the measured gap by 0.3 eV on average."}, "notes": ["HSE06 can hold up moments and open a false gap in a compound that is really a metal, as many with one d electron or a mixed valence are.", "HSE06 with spin–orbit coupling isn't set up here for magnets.", "Spin–orbit coupling, which is left out, splits a partly filled f shell, and may change this gap markedly.", "The remaining notes are on the crystal's structure and ground state.", "A partly filled 5f shell has several states in r²SCAN, and a calculation can end in one that is up to 0.1 eV per atom above the lowest, with another gap and another ranking of the magnetic orders.", "r²SCAN puts the filled 5f levels of plutonium too high and the empty ones too low, which can close a gap, and then makes its magnetic order unreliable.", "Without a U, r²SCAN can turn an insulating oxide or halide with moments into a metal.", "r²SCAN can give a metal moments that are too large, or that the real one lacks, and can choose the wrong order."], "caution": "The crystal's structure or ground state is in some doubt; see the notes after the results.", "values": {"band_gap_eV": 0.35, "gap_type": null, "least_direct_gap_eV": null, "band_gap_with_spin_orbit_eV": null}, "structure": {"cell": {"a": 5.229, "c": 9.504}, "sites": [["Ag", "2b", 0, 0, 0], ["Cr", "2c", "1/3", "2/3", 0.25], ["Pu", "2d", "2/3", "1/3", 0.25], ["O", "12i", 0.0149, 0.3724, 0.1399]], "relaxed_in": "r²SCAN", "starting_structure": "a calculated one from the Alexandria database"}, "ground_state": {"method": "r²SCAN", "program": "dft", "energy_above_hull_meV_per_atom": 180, "band_gap_eV": 0.0, "band_gap_with_spin_orbit_eV": 0.0, "magnetic_order": "ferrimagnetic"}, "notes_on_the_results": {"notes": ["By itself the majority spin has a gap of 0.35 eV, and the minority spin one of 2.91.", "The band edges were sought over the whole zone, but the least direct gap wasn't.", "HSE06's state is the lowest that the DFT code found in a search among other orbitals, spin states and valences, in the ground state's cell and magnetic order.", "It lies 2.2 meV per atom below the state that HSE06 reaches without a search, which has no gap.", "Its electrons have less symmetry than the structure, which wasn't relaxed in that state.", "A distortion would probably widen the gap.", "The DFT code warns that a still lower state of the electrons may exist.", "The search can miss a lower state, and doesn't try orders of the charges or orbitals that need a larger cell.", "The gap is from a k-mesh of 75 points, and changes by under 1% on one of 196.", "The remaining notes are on the crystal's structure and ground state.", "The ground state's moments on plutonium are the spins alone, without the orbital moments that spin–orbit coupling brings. The real moments on plutonium, and their order, may be quite different, or they may vanish.", "The Cr ions lie on a symmetry axis and, by a rough count from the net moment, may have their d level partly filled, and no run started from a Jahn–Teller distortion that alternates from ion to ion. So r²SCAN could have missed a gap that needs such a distortion, or an order of the orbitals or charges."]}, "run_times": {"this_property": ["HSE06 single point (18 atoms, 75 k-points, spin-polarised): 1.9 min on 16 vCPUs (Intel Xeon).", "HSE06 search for a lower state of the electrons (18 atoms, 75 k-points, spin-polarised): 56 min on 16 vCPUs (Intel Xeon).", "HSE06 single point with a search for the band edges (18 atoms, 75 k-points, spin-polarised): 91 s on 16 vCPUs (Intel Xeon).", "HSE06 single point with a search for the band edges, on a denser k-mesh (18 atoms, 196 k-points, spin-polarised): 8.0 min on 16 vCPUs (Intel Xeon).", "Together these used 18 vCPU-hours."]}}